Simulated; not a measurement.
{"formula": "YTiO3", "space_group": "Pnma", "property": "the electronic and static permittivities, Born charges and optical vibrations at Γ", "method": {"name": "the dielectric response, starting from the crystal as relaxed in HSE06+D3", "program": "our DFT code", "run_in": "HSE06+D3", "as_run": ["Our DFT code calculated the response to a field and the vibrations at Γ by perturbation theory in HSE06+D3, for the relaxed crystal, in its magnetic order. The force constants come from a coarser k-mesh than usual, on which soft polar vibrations come out too soft."], "by_quantity": ["birefringence: HSE06+D3, of the electrons alone, at long wavelengths; in size", "refractive index: HSE06+D3, of the electrons alone, at long wavelengths"], "in_general": "Perturbation theory gives the electronic permittivity and, except in most magnets, the Born charges. Where it can't take the ground state's functional, another stands in. Harmonic vibrations give the ions' part. Against measurements, r²SCAN's electronic permittivity was typically 5% off (HSE06's 2%), at worst 31% high or 66% low, and the top frequency 3%. Across 120 crystals, r²SCAN's static permittivity was typically 4% off below 20, and 21% above. Our DFT code gives the electrons' response and force constants. A repeat uses VASP. Our own scripts take slopes where runs give only forces or Berry phases, impose symmetry and sum rules, find the modes, and apply Gonze and Lee's formulas."}, "notes": ["Our DFT code calculated the response to a field and the vibrations at Γ by perturbation theory in HSE06+D3, for the relaxed crystal, in its magnetic order. The force constants come from a coarser k-mesh than usual, on which soft polar vibrations come out too soft."], "values": {"electronic_permittivity": 4.94, "static_permittivity": 18.0, "refractive_index": 2.222, "birefringence": 0.082, "lowest_optical_vibration_at_Γ_in_cm⁻¹": 116, "highest_vibration_at_Γ_without_the_longitudinal_shift_in_cm⁻¹": 699, "highest_vibration_at_Γ_with_the_longitudinal_shift_in_cm⁻¹": 711}, "structure": {"cell": {"a": 5.674, "b": 7.503, "c": 5.259}, "sites": [["Y", "4c", 0.0757, 0.25, 0.4752], ["Ti", "4a", 0, 0, 0], ["O", "4c", 0.4566, 0.25, 0.6238], ["O", "8d", 0.1901, 0.5577, 0.689]], "relaxed_in": "HSE06+D3", "starting_structure": "a measured one from the Crystallography Open Database"}, "notes_on_the_results": {"notes": ["Electronic permittivity ε∞, with the ions held: 5.06 along a, 4.70 along b and 5.06 along c, with a mean of 4.94. Well below the gap and above the vibrations, the mean gives a refractive index of 2.222, and the birefringence is 0.082.", "Born charges in e, as means over directions: Y +3.93, Ti +3.64 (principal values +3.08, +3.91 and +3.94), O1 −2.62 (principal values −3.41, −2.77 and −1.68), O2 −2.47 (principal values −3.27, −2.20 and −1.94).", "Static permittivity, with the ions free and the cell held: 15.7 along a, 21.1 along b and 17.4 along c, with a mean of 18.0. Of the 13.1 that the ions add to the mean, 2.56 comes from the vibration at 176 cm⁻¹ (kinetic energy 52% O, 30% Y and 18% Ti), 1.61 from that at 215 cm⁻¹ (44% Y, 32% O and 24% Ti) and 1.46 from that at 392 cm⁻¹ (51% Ti and 44% O). The lowest vibration that adds 0.1 or more is at 141 cm⁻¹ (73% Y and 20% Ti), and adds 0.12. The polar vibrations' mean frequency, weighted by what each adds and taken over inverse squares, is 258 cm⁻¹.", "Optical vibrations at Γ, without the longitudinal shift, run from 116 to 699 cm⁻¹, and number 57. The lowest one's kinetic energy is 77% Y and 16% O, and the highest one's 100% O. With the field that a long polar wave brings, the highest frequency in any direction is 711 cm⁻¹, and that vibration's kinetic energy is 77% O and 19% Ti."]}, "run_times": {"this_calculation": ["Our DFT code, HSE06+D3 DFPT Γ-point phonons with their ground state (20 atoms, 24 k-points, spin-polarised): 27 min on 32 vCPUs (AMD EPYC).", "Our DFT code, HSE06 single point (20 atoms, 36 k-points, spin-polarised): 45 s on 16 vCPUs (AMD EPYC).", "Our DFT code, HSE06 DFPT permittivity and Born charges with their ground state (20 atoms, 36 k-points, 144-point k-mesh for the field's response in a reduced basis, 18-point k-mesh for the exact exchange in that response, spin-polarised): 62 min on 32 vCPUs (Intel Xeon).", "Together these used 48 vCPU-hours."]}}